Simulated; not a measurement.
{"formula": "CoPt2O6", "space_group": "P-31m", "property": "Bader charges", "method": {"name": "r²SCAN+U (U = 2.3 eV on Co), with Bader's analysis of the density", "program": "our DFT code", "known_error": "In our tests on over 100 crystals, our DFT code's and VASP's mean charges of an element differed by 0.01 e in the median, and by about 0.3 e at most, in perchlorates, where our DFT code's match a calculation with all the electrons."}, "notes": ["A Bader charge is not an oxidation state: in a salt it's usually smaller, and in an alloy it also counts how the atoms share the space.", "Our own script averages the atoms' charges, and gives any maximum of the density on a bond between two like atoms of a non-metal or metalloid to those atoms.", "Electrons between the atoms, as in an electride, count as an atom's unless the density has a maximum there.", "The values leave out spin–orbit coupling.", "The remaining notes are on the crystal's structure and ground state.", "r²SCAN+U can choose the wrong magnetic order, or give one to a crystal that really has none."], "caution": "The crystal's structure or ground state is in some doubt; see the notes after the results.", "values": {"mean_charges_e": {"Co": 1.56, "Pt": 1.77, "O": -0.85}, "mean_basin_volumes_Å3": {"Co": 8.9, "Pt": 11.9, "O": 10.6}}, "structure": {"cell": {"a": 5.16, "c": 4.184}, "sites": [["Co", "1a", 0, 0, 0], ["Pt", "2d", "1/3", "2/3", 0.5], ["O", "6k", 0.3447, 0, 0.2519]], "relaxed_in": "r²SCAN+U (U = 2.3 eV on Co)", "starting_structure": "a calculated one from the Alexandria database"}, "ground_state": {"method": "r²SCAN+U", "program": "our DFT code", "energy_above_hull_meV_per_atom": 99, "magnetic_order": "ferromagnetic"}, "notes_on_the_results": {"notes": ["The remaining notes are on the crystal's structure and ground state.", "The crystal comes out as a metal with its U, which suits insulators: a U favours moments, and an order of charges or orbitals that would open a gap can be missed.", "Spin–orbit coupling takes the ground state's density of states at the Fermi level from 0.19 to 0.28 per eV per atom."]}, "run_times": {"this_property": ["Our DFT code, r²SCAN+U single point with Bader charges (9 atoms, 1,200 k-points, spin-polarised): 28 s on 16 vCPUs (AMD EPYC)."]}}